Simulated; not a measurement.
{"material": "amorphous Ge₂₈Te₆₆Se₆", "family": "selector and phase-change alloys", "design": {"base": "Te", "second": "Ge", "second_percent": 28, "third": "Se", "third_percent": 6, "fourth": null, "fourth_percent": 0}, "nominal_atomic_percent": {"Ge": 28.0, "Se": 6.0, "Te": 66.0}, "method": "A learned potential (a NEP) cooled 6 melts of about 100 atoms (starting temperature 1200 K) at 0.7 K/ps, under 0.3 GPa, and another, PET-MAD, annealed them. r²SCAN+rVV10 then relaxed each glass's atoms and volume at 0 K. The melts were cooled under a load, which was chosen to bring six trial glasses near their measured densities. So fast a quench leaves more disorder than a real glass has, and the composition may really crystallise or unmix. The cells were relaxed in r²SCAN+rVV10 at one k-point, without spin, first by VASP and then more tightly by our DFT code, which moved a cell's atoms by up to 1.34 Å. The density, the neighbours, the spectrum and HSE06's levels are our DFT code's, of the cells as it left them. The moduli, the formation energy and any dielectric constant are VASP's, of the cells as VASP had left them. A cell counts as relaxed if no force is over 0.15 eV/Å. A learned potential proposes how the ions follow a strain or a field, and directions in which it slides are pinned. That can leave one cell's modulus a fifth too high. The moduli are Voigt's averages, an upper bound. Neighbours are counted within 0.4 Å of the sum of their covalent radii but not across four-membered rings, and their means are over the atoms. The mean bond length averages each kind of bond's median. The formation energy is from the elements' crystals and molecules, whose runs had their own cutoff and k-meshes, with no correction. The electrons' responses are plain r²SCAN's. The spectrum is our DFT code's, of independent electrons on a 2×2×2 mesh, with the empty bands raised by HSE06's shift. Tauc's line is fitted where α is 100,000 to 400,000 per cm. The index is at 1550 nm, from that spectrum alone. The index leaves out the defects' absorption, below the Tauc gap or under 0.25 eV in r²SCAN. A nearly gapless cell's index can be a fifth from the others'. In plain r²SCAN the mean gap of the cells is 0.50 eV at Γ, but 0.36 eV on the spectrum's mesh, so a gap at Γ can overstate a cell's band gap.", "check_against_measurements": {"summary": "Against measurements on chalcogenide films and glasses, this method's mean error, and its root-mean-square error in a change, were: density 3% low and 4% (32 cases, and 1 with no value); Young's modulus 14% low and 20% (32 cases); index 7% high and 11% (18 cases); dielectric constant κ 4% high and 24% (8 cases, and 2 with no value); Tauc gap 22% low and 29% (27 cases). Over amorphous materials of all sorts, they were 1% high and 2% for 50 bond lengths, and 1% high and 13% for 53 coordination numbers. Between like materials the Tauc gap did no better than predicting no change. There were too few cases to judge dielectric constant κ. No formation energy or thermal conductivity was compared. The check didn't have our DFT code's relaxation, spectra and levels, so the errors with those are untested.", "properties": {"density": {"bar": "met", "least_change_taken_as_resolved": "10%"}, "Young's modulus": {"bar": "missed, with an error in a change of 20%, against a bar of 13% and 44% for predicting no change", "least_change_taken_as_resolved": "22%"}, "refractive index": {"bar": "missed, with an error in a change of 11%, against a bar of 3.5% and 22% for predicting no change", "least_change_taken_as_resolved": "13%"}, "mean bond length": {"bar": "missed, with an error in a change of 2.7% among films, against a bar of 2% and 22% for predicting no change", "least_change_taken_as_resolved": "4%"}, "mean coordination number": {"bar": "missed, with an error in a change of 13% (15% among films), against a bar of 10% and 69% for predicting no change", "least_change_taken_as_resolved": "17%"}}, "failed": {"Tauc gap, between like materials": "an error in a change of 29%, against a bar of 9% and 24% for predicting no change"}}, "density_g_per_cm3": {"mean": 5.332, "standard_error": 0.038, "cells": 6}, "youngs_modulus_gpa": null, "refractive_index": {"mean": 4.285, "standard_error": 0.121, "cells": 6}, "tauc_gap_ev": {"mean": 0.616, "standard_error": 0.02, "cells": 6}, "mean_coordination": {"mean": 2.633, "standard_error": 0.017, "cells": 6}, "mean_bond_length_angstrom": {"mean": 2.648, "standard_error": 0.006, "cells": 6}, "formation_energy_ev_per_atom": {"mean": 0.042, "standard_error": 0.003, "cells": 6}, "reuss_lower_bound_on_youngs_modulus_gpa": null, "neighbours": {"Ge": {"Ge": {"number": 0.143, "median_distance_angstrom": 2.527}, "Se": {"number": 0.417, "median_distance_angstrom": 2.4}, "Te": {"number": 3.244, "median_distance_angstrom": 2.633}}, "Se": {"Ge": {"number": 1.944, "median_distance_angstrom": 2.4}, "Te": {"number": 0.139, "median_distance_angstrom": 2.584}}, "Te": {"Ge": {"number": 1.376, "median_distance_angstrom": 2.633}, "Te": {"number": 0.798, "median_distance_angstrom": 2.82}}}, "spectrum": {"note": "Near and below the gap it includes the defect states that so fast a quench leaves. There one cell's transition can dominate, and so coarse a mesh can exaggerate it. Points that those lowest transitions dominate are left out.", "photon_energy_ev": [0.1, 1.1, 1.6, 2.1, 2.6, 3.1, 3.6], "epsilon_2": [0.0, 6.185, 12.231, 14.152, 13.636, 11.997, 11.124]}, "each_cells_hse06_gap_between_levels_at_gamma_ev": [0.744, 0.749, 0.808, 0.588, 0.899, 0.845], "hse06_shift_of_the_spectrum_ev": 0.326, "each_cells_refractive_index": [4.21, 4.252, 4.746, 4.459, 4.087, 3.926], "notes_on_the_results": {"why_null": "Values of youngs_modulus_gpa and reuss_lower_bound_on_youngs_modulus_gpa that aren't known to be sound are left out.", "remarks": ["Cell 1 gave no response to a field. As VASP had left it, its gap in r²SCAN is under 0.25 eV, which is too narrow for a finite field.", "Cell 2 gave no response to a field. The electrons didn't reach self-consistency.", "Cell 3 gave no response to a field. The electrons didn't reach self-consistency.", "Cell 4 gave no response to a field. As VASP had left it, its gap in r²SCAN is under 0.25 eV, which is too narrow for a finite field.", "HSE06's highest filled and lowest empty levels at Γ may be a defect's.", "HSE06's shift is how much further apart it puts the six levels on each side of the gap, on average, than r²SCAN does.", "Tauc's line is fitted to the cells' mean r²SCAN spectrum of independent electrons, raised by HSE06's shift, where α is 100,000 to 400,000 cm⁻¹.", "The cells that have a spectrum have a mean density of 5.332 g/cm³.", "These cells' mean spectrum absorbs at the index's wavelength (α is about 20,000 cm⁻¹), so that figure is the real part."]}, "run_times": ["melt and quench on a learned NEP in LAMMPS, and an anneal on PET-MAD-S 1.6, 6 runs (100 atoms): 645 to 668 s each on 4 vCPUs (Intel Xeon).", "r²SCAN+rVV10 relaxation in our DFT code, 6 runs (100 atoms): 295 to 823 s each on 8 vCPUs (AMD EPYC, Intel Xeon).", "r²SCAN optical spectrum and HSE06 levels in our DFT code, 6 runs (100 atoms): 128 to 360 s each on 16 vCPUs (AMD EPYC, Intel Xeon)."]}